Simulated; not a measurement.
{"formula": "Hf2FeCoRh2Al2", "space_group": "P-4m2", "property": "altermagnetism and spin splitting", "method": {"name": "r²SCAN", "program": "dft", "known_error": "Its classing of a given order agreed with a second analysis for all 137 antiferromagnets in our tests, so it is as sure as the calculated order and structure."}, "notes": ["In the calculated order, spins are opposed in all of the Co–Co pairs at 4.34 Å and in none at 6.14 Å. The real crystal's pattern can be another.", "The values leave out spin–orbit coupling.", "The remaining notes are on the crystal's structure and ground state.", "r²SCAN puts the magnetic metals Cr, Fe and Co too low in energy beside many of their compounds, so one that has been made can seem unstable, most of all where that element is among its competing phases.", "r²SCAN can give a metal moments that are too large, or that the real one lacks, and can choose the wrong order."], "structure": {"cell": {"a": 4.343, "c": 6.15}, "sites": [["Hf", "2g", 0, 0.5, 0.2492], ["Fe", "1a", 0, 0, 0], ["Co", "1c", 0.5, 0.5, 0.5], ["Rh", "1b", 0.5, 0.5, 0], ["Rh", "1d", 0, 0, 0.5], ["Al", "2g", 0, 0.5, 0.7501]], "relaxed_in": "r²SCAN", "starting_structure": "a calculated one from the Open Quantum Materials Database"}, "values": {"is_altermagnet": false, "largest_spin_moment_within_a_sphere_μB": 1.34}, "ground_state": {"method": "r²SCAN", "program": "dft", "energy_above_hull_meV_per_atom": 31, "magnetic_order": "antiferromagnetic"}, "notes_on_the_results": {"notes": ["It isn't an altermagnet, since a translation takes one spin's atoms to the other's, which makes the two spins' bands the same at every k-point. None of the orders that were searched is one."]}}